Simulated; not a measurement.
{"compound": "Sm(C2H12B2N)3(thf)", "formula": "C10H44B6N3OSm", "g_per_mol": 437.7, "ligands_with_charges_guessed_from_their_bond_lengths": {"C2H12B2N": "[BH3-][N+]([BH3-])(C)C, bound by 2 B and 4 H", "thf": "C1CCOC1, bound by 1 O"}, "crystal": "The start is a measured structure (at 193 K, Scott R. Daly et al., 2012, doi:10.1021/ic201852j; COD 4329582). As it's used here, it's in Pca2_1 and is made of molecules, with 8 C10H44B6N3OSm in a primitive cell.", "method": "Plane-wave PAW DFT in VASP 6.6.1, at 520 eV, without spin–orbit coupling. rev-vdW-DF2 relaxed the crystal, with its cell and in its starting symmetry unless a mode at Γ proved clearly unstable, and the free molecule. r²SCAN-D4, r²SCAN+rVV10 and, in all but the dearest crystals, PBE0-D4 are single points on those structures. The compound is taken to stay this crystal and to evaporate whole: melting, other crystal forms, the loss of a ligand and decomposition weren't calculated, so a value doesn't show that it can be sublimed. Each molecule is in a cube that keeps it over 9 Å from its images, with a dipole correction. The crystal's k-mesh is 2×1×1 for its energies, in a primitive cell of 10.3×20.3×21.5 Å, and repeats over at least 10.5 Å for its relaxation. PBE0's exact exchange is cut off at 7 Å in both phases. No larger or smaller molecule was tried in the vapour. Its vibrations weren't calculated, so it has no vapour pressure, and the crystal's stability is untested.", "known_errors": ["In a check against measurements, rev-vdW-DF2 met our marks for enthalpies and temperatures, but missed our mark for changes between like compounds. They're mostly halides, carbonyls, cyclopentadienyls and β-diketonates, with no amide or alkoxide. Some vibrations, single points and gases' shapes were redone after its first scores.", "On 69 measured crystals the enthalpy's mean error was 13% in rev-vdW-DF2, 13% in r²SCAN-D4, 19% in r²SCAN+rVV10 and 11% in PBE0-D4, with biases of +8%, +3%, +17% and +3%. Part of that is the measurements', as two of one compound differ by 13% on average, in the 39 that have several. In rev-vdW-DF2 the change between 92 like pairs was off by 14 kJ/mol (81% of its mean size), with the right sign in 40 of the 53 changes of 10 kJ/mol or more.", "On 29, the kelvins at which a measured pressure is reached were off by 8%, 12%, 8% and 12%, in that order of methods, and the pressures by a mean 1.0, 1.6, 1.0 and 1.7 powers of ten. For the 16 metal-organics, hypothetical packings included, log10 of the calculated pressure over the measured one averaged +1.2, +1.9, +0.1 and +2.4, and 9 M(acac)3's entropies of sublimation were 12 to 20% too high, which r²SCAN+rVV10's high enthalpies offset.", "Hypothetical packings were off by 24% in 25 enthalpies and 15% in 6 temperatures, in rev-vdW-DF2. The worst temperature, ZrBr4's, was off by -44%.", "A second DFT program, our DFT code, repeated 44 early crystals' static energies on the same structures. It differed by a mean 1.5% in r²SCAN+rVV10, but was always lower in rev-vdW-DF2: by 4 to 7% for compounds with carbon, and by up to 18% for halides.", "In small crystals, 680 eV (six tested) or finer grids (five) moved the static energies by 0.6% at most. Another 3 Å on the least vacuum and the mesh's least repeat (eleven) moved them by up to 0.3%, or 2% in SbI3. A larger cell for the vibrations moved six crystals' entropies by up to 1.6%, and their lowest optical modes by up to 7%, but in 39 whose first cell had forces of over 0.04 eV/Å it moved the entropy by up to 6%, and in 17 of those a low mode by 10 to 58%. ", "For a random 30 early molecules of over 35 atoms, a longer search of the gas's shapes, from another seed, gained at most 0.6 kJ/mol (0.3% of the static energy). "], "spin": {"net_unpaired_electrons": "0", "about": "No other spin of the crystal's own molecule was calculated. The 4f shell of Sm is held in the core, and isn't counted."}, "sublimation": [{"change": "Sm(C2H12B2N)3(thf), crystal → Sm(C2H12B2N)3(thf), gas", "static_energy_kJ_per_mol": {"rev-vdW-DF2": 142.1, "r²SCAN-D4": 116.0, "r²SCAN+rVV10": 134.4, "PBE0-D4": 116.1, "range": "26.1 kJ/mol, 21% of their mean size"}, "enthalpy_at_298_K_kJ_per_mol_guessed_as_2RT_less": {"rev-vdW-DF2": 137.2, "r²SCAN-D4": 111.0, "r²SCAN+rVV10": 129.5, "PBE0-D4": 111.1, "range": "26.2 kJ/mol, 21% of their mean size"}}], "parts_of_the_first_static_energy_kJ_per_mol": {"parting_the_rigid_molecules_in_rev-vdW-DF2": 148.4, "their_relaxing_in_the_gas_in_rev-vdW-DF2": -6.2, "the_D4_term_of_r²SCAN-D4": 79.0, "the_D4_term_of_PBE0-D4": 122.7}, "in_rev-vdW-DF2": {"mean_bonds_Å": {"measured": {"Sm–O": 2.475, "Sm–B": 2.848}, "relaxed_crystal": {"Sm–O": 2.486, "Sm–B": 2.833}, "gas": {"Sm–O": 2.515, "Sm–B": 2.826}}, "crystal": {"density_g_per_cm3": 1.297, "short_contacts_between_molecules_Å": {"H···H": 1.9, "C···H": 2.7, "B···H": 2.89}, "space_group": "Pca2_1", "hall_symbol": "P 2c -2ac", "cell_Å_and_degrees": [21.493, 10.259, 20.337, 90.0, 90.0, 90.0], "fractional_sites": "Sm 0.5026 0.6099 0.9735; Sm 0.7721 0.0219 0.6745; O 0.4571 0.8162 0.0141; O 0.8012 0.1296 0.5687; N 0.3812 0.4734 0.8848; N 0.6222 0.7313 0.8781; N 0.5465 0.4497 0.1144; N 0.9109 0.0026 0.7561; N 0.6659 0.2431 0.7363; N 0.7203 0.7284 0.6108; C 0.4863 0.8961 0.0657; C 0.4179 0.9018 0.9728; C 0.4465 0.0180 0.0691; C 0.4304 0.0397 0.9966; C 0.3545 0.3455 0.9043; C 0.3469 0.5214 0.8261; C 0.6153 0.7189 0.8056; C 0.6817 0.7997 0.8924; C 0.6136 0.4247 0.1275; C 0.5092 0.3962 0.1698; C 0.8560 0.0922 0.5294; C 0.7546 0.1880 0.5244; C 0.8473 0.1586 0.4632; C 0.7764 0.1561 0.4553; C 0.9511 0.1062 0.7838; C 0.9427 0.8755 0.7656; C 0.6766 0.3172 0.7980; C 0.6058 0.2860 0.7076; C 0.6542 0.6870 0.6145; C 0.7568 0.6257 0.5763; B 0.3744 0.5749 0.9430; B 0.4531 0.4589 0.8686; B 0.5660 0.8114 0.9075; B 0.6219 0.5914 0.9117; B 0.5341 0.6011 0.1083; B 0.5268 0.3824 0.0475; B 0.9013 0.0302 0.6807; B 0.8450 0.0024 0.7914; B 0.6645 0.0908 0.7502; B 0.7198 0.2717 0.6857; B 0.7476 0.7500 0.6826; B 0.7276 0.8605 0.5720; H 0.5344 0.9181 0.0504; H 0.4876 0.8374 0.1108; H 0.3692 0.8719 0.9803; H 0.4301 0.8850 0.9213; H 0.4041 0.9996 0.0982; H 0.4716 0.1006 0.0909; H 0.4704 0.0830 0.9704; H 0.3895 0.1022 0.9895; H 0.3574 0.2758 0.8633; H 0.3055 0.3583 0.9187; H 0.3809 0.3074 0.9464; H 0.2971 0.5310 0.8379; H 0.3527 0.4522 0.7850; H 0.3653 0.6174 0.8118; H 0.6549 0.6641 0.7853; H 0.6140 0.8165 0.7831; H 0.5717 0.6666 0.7949; H 0.6807 0.8979 0.8705; H 0.7207 0.7441 0.8712; H 0.6879 0.8071 0.9459; H 0.6214 0.3197 0.1349; H 0.6288 0.4791 0.1713; H 0.6406 0.4574 0.0847; H 0.5233 0.4430 0.2163; H 0.5162 0.2901 0.1728; H 0.4598 0.4170 0.1606; H 0.3203 0.5988 0.9556; H 0.4629 0.3881 0.8218; H 0.5648 0.9242 0.8891; H 0.6674 0.5271 0.8966; H 0.5440 0.6580 0.1596; H 0.5317 0.2647 0.0495; H 0.3997 0.5290 0.9928; H 0.4021 0.6743 0.9254; H 0.4786 0.4120 0.9181; H 0.4737 0.5693 0.8574; H 0.5696 0.8053 0.9680; H 0.5174 0.7574 0.8884; H 0.6201 0.6067 0.9718; H 0.5745 0.5336 0.8926; H 0.4790 0.6151 0.0913; H 0.5690 0.6462 0.0652; H 0.4723 0.4125 0.0359; H 0.5616 0.4250 0.0039; H 0.8975 0.1241 0.5564; H 0.8561 0.9849 0.5247; H 0.7536 0.2939 0.5339; H 0.7091 0.1465 0.5369; H 0.8646 0.2598 0.4651; H 0.8722 0.1066 0.4238; H 0.7601 0.0584 0.4405; H 0.7586 0.2275 0.4198; H 0.9954 0.1102 0.7564; H 0.9615 0.0844 0.8354; H 0.9273 0.2008 0.7803; H 0.9500 0.8575 0.8185; H 0.9881 0.8771 0.7404; H 0.9140 0.7972 0.7447; H 0.6386 0.2991 0.8330; H 0.6789 0.4222 0.7870; H 0.7210 0.2857 0.8196; H 0.6077 0.3912 0.6969; H 0.5677 0.2666 0.7424; H 0.5976 0.2330 0.6615; H 0.6511 0.5938 0.6412; H 0.6349 0.6745 0.5648; H 0.6274 0.7619 0.6409; H 0.7381 0.6109 0.5264; H 0.7540 0.5340 0.6043; H 0.8055 0.6576 0.5730; H 0.9505 0.0447 0.6528; H 0.8491 0.9854 0.8506; H 0.6228 0.0608 0.7878; H 0.7213 0.3852 0.6690; H 0.7452 0.6516 0.7159; H 0.7110 0.8527 0.5149; H 0.8701 0.1313 0.6757; H 0.8730 0.9373 0.6555; H 0.8198 0.1081 0.7795; H 0.8141 0.9116 0.7677; H 0.6577 0.0345 0.6967; H 0.7152 0.0596 0.7748; H 0.7094 0.2010 0.6379; H 0.7704 0.2423 0.7113; H 0.7157 0.8363 0.7094; H 0.8019 0.7868 0.6766; H 0.6958 0.9453 0.6002; H 0.7832 0.8894 0.5748"}, "gas": {"Sm(C2H12B2N)3(thf)": {"search": "The learned potential OrbMol-v2 relaxed 24 shaken starts, with any groups turned, and no other isomer tried. DFT relaxed the shape that it has in the crystal's start, and the potential's lowest. They ended within 0.3 kJ/mol.", "ligand_atoms_at_bonding_distance": "Sm has 6 B and 12 H and 1 O", "dipole_D": 4.28, "structure_Å": "Sm 0.124 -0.133 0.216; O -1.491 1.149 -1.225; N -1.832 -2.720 1.332; N 2.504 -0.889 -2.172; N 1.042 2.168 2.596; C -1.316 2.566 -1.562; C -2.304 0.504 -2.270; C -2.362 2.852 -2.627; C -2.399 1.526 -3.393; C -2.155 -2.870 2.774; C -2.475 -3.822 0.574; C 2.720 -2.290 -2.614; C 3.445 0.000 -2.897; C 2.417 2.729 2.634; C 0.248 2.756 3.704; B -2.358 -1.328 0.792; B -0.259 -2.777 1.115; B 1.018 -0.440 -2.466; B 2.756 -0.764 -0.608; B 0.350 2.505 1.216; B 1.092 0.590 2.761; H -0.291 2.703 -1.949; H -1.434 3.142 -0.637; H -3.285 0.272 -1.825; H -1.806 -0.428 -2.565; H -3.340 3.059 -2.163; H -2.085 3.711 -3.254; H -1.525 1.441 -4.059; H -3.310 1.392 -3.993; H -1.780 -3.839 3.138; H -3.244 -2.810 2.920; H -1.667 -2.061 3.334; H -3.566 -3.778 0.706; H -2.088 -4.789 0.927; H -2.234 -3.706 -0.492; H 3.754 -2.593 -2.392; H 2.528 -2.374 -3.695; H 2.028 -2.946 -2.069; H 3.263 -0.067 -3.981; H 4.481 -0.293 -2.670; H 3.283 1.034 -2.565; H 2.891 2.481 3.596; H 2.378 3.822 2.505; H 3.004 2.286 1.819; H 0.195 3.849 3.586; H 0.714 2.501 4.668; H -0.767 2.338 3.673; H -3.569 -1.241 0.828; H 0.212 -3.841 1.459; H 0.750 -0.452 -3.654; H 3.897 -1.044 -0.306; H 0.215 3.702 1.051; H 1.563 0.256 3.828; H -1.863 -0.428 1.485; H -1.955 -1.235 -0.371; H 0.249 -1.877 1.796; H -0.048 -2.578 -0.087; H 0.885 0.696 -2.003; H 0.261 -1.233 -1.881; H 2.493 0.399 -0.288; H 1.987 -1.552 -0.040; H -0.751 1.939 1.205; H 1.062 2.056 0.301; H -0.066 0.178 2.651; H 1.800 0.139 1.851"}}}, "run_times": ["r²SCAN single point on a molecule, to choose its spin, in VASP (65 atoms): 74 s on 16 vCPUs (Intel Xeon).", "rev-vdW-DF2 relaxation of a crystal and its cell in VASP, 2 runs (520 atoms): 3,628 to 11,107 s each on 32 vCPUs (AMD EPYC).", "single points on a crystal, up to r²SCAN+rVV10, in VASP (520 atoms): 3,525 s on 32 vCPUs (AMD EPYC).", "single points on a crystal, up to PBE0, in VASP (520 atoms): 13,323 s on 32 vCPUs (AMD EPYC).", "rev-vdW-DF2 single point on a molecule in its crystal's shape, in VASP, 2 runs (65 atoms): 149 to 152 s each on 16 vCPUs (AMD EPYC).", "a search of a molecule's shapes, with the learned potential OrbMol-v2 (65 atoms): 158 s on 8 vCPUs (AMD EPYC).", "rev-vdW-DF2 relaxation of a molecule in VASP, 2 runs (65 atoms): 884 to 1,460 s each on 16 vCPUs (AMD EPYC, Intel Xeon).", "single points on a molecule, up to r²SCAN+rVV10, in VASP (65 atoms): 668 s on 16 vCPUs (Intel Xeon).", "single points on a molecule, up to PBE0, in VASP (65 atoms): 978 s on 16 vCPUs (AMD EPYC)."]}